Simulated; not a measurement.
{"formula": "C7H7BrN2S", "space_group": "P-1", "property": "refractive index and optical absorption", "method": {"name": "r²SCAN+rVV10 by independent particles, moved to HSE06's gap, without excitons, local fields, phonons or spin–orbit coupling", "program": "dft", "known_error": "In our tests on three crystals of molecules or rare-gas atoms the refractive index was 6 to 9% too high, partly because their relaxed cells are denser than the measured ones."}, "notes": ["Local fields, which are strong in a molecule or a molecular ion, would lower the index most along its bonds, and can halve the birefringence.", "The onsets rest on HSE06's gap, which is too narrow in such crystals, and leave out excitons, which lower a real edge and so take back much of that error, or reverse it. In our two tests, that gap lay 0.3 and 0.4 eV above the measured edge of absorption.", "Coordinates of k are in the reciprocal axes of the conventional cell.", "The remaining notes are on the crystal's structure and ground state.", "In a crystal of molecules, the gap in r²SCAN+rVV10 was typically 35 to 45% narrower than by G₀W₀ in our tests."], "values": {"refractive_index_at_long_wavelengths": 1.84, "electronic_permittivity": 3.4, "refractive_index_at_589_nm": 1.9, "refractive_index_at_589_nm_by_polarisation": {"at 44° from b": 1.67, "at 46° from b": 1.94, "at 34° from c": 2.06}, "birefringence_at_long_wavelengths": 0.338, "birefringence_at_589_nm": 0.385, "abbe_number": 21, "onset_of_direct_absorption_at_1_per_μm_eV": 4.42, "onset_above_band_gap_eV": 0.09, "onset_of_direct_absorption_at_10_per_μm_eV": 4.49, "direct_absorption_at_589_nm_per_μm": 0, "efficiency_of_an_ideal_solar_cell_0.5_μm_thick_by_direct_absorption_percent": 0.0}, "structure": {"cell": {"a": 5.342, "b": 8.518, "c": 9.373, "alpha": 102.33, "beta": 92, "gamma": 95.26}, "sites": [["C", "2i", 0.071, 0.2738, 0.0113], ["C", "2i", 0.0955, 0.9466, 0.2431], ["C", "2i", 0.1294, 0.1512, 0.7619], ["C", "2i", 0.1578, 0.8187, 0.9918], ["C", "2i", 0.2158, 0.2616, 0.8908], ["C", "2i", 0.2375, 0.9302, 0.1202], ["C", "2i", 0.3719, 0.2614, 0.5829], ["H", "2i", 0.1113, 0.4052, 0.6777], ["H", "2i", 0.1604, 0.0335, 0.3425], ["H", "2i", 0.2676, 0.8049, 0.8957], ["H", "2i", 0.3278, 0.4983, 0.5811], ["H", "2i", 0.3365, 0.0246, 0.5968], ["H", "2i", 0.3945, 0.3342, 0.8957], ["H", "2i", 0.4141, 1.0053, 0.1256], ["N", "2i", 0.266, 0.3985, 0.6185], ["N", "2i", 0.2797, 0.1363, 0.6393], ["S", "2i", 0.3842, 0.7564, 0.5296], ["Br", "2i", 0.2046, 0.415, 0.1883]], "relaxed_in": "r²SCAN+rVV10", "starting_structure": "a measured one from the Crystallography Open Database"}, "ground_state": {"method": "r²SCAN+rVV10", "program": "dft", "energy_above_hull_meV_per_atom": 240, "magnetic_order": "none"}, "notes_on_the_results": {"notes": ["Every transition is moved up by 0.85 eV, which makes the least direct gap 4.39 eV, as in HSE06. The band gap in HSE06 is 4.33 eV, and without phonons nothing is absorbed between the two.", "The transition across r²SCAN+rVV10's least direct gap, at the zone-boundary point k = (0.5, 0, −0.5), is forbidden or nearly so: its Kane energy 2|p|²/m is under 0.01 eV. The first transition at that point whose mean Kane energy is 1 eV or more lies 0.53 eV higher. But absorption is strong just above that gap, so the transition across the least direct gap doesn't describe the edge.", "The polarisations' onsets lie close together: their spread, from where one reaches 1 per μm to where all do, is 0.07 eV.", "Up to 11 eV, the mean ε₂, smoothed by 0.1 eV, has peaks of 4.1 at 5.8 eV, 1.7 at 7.4 eV and 2.6 at 9.2 eV."]}, "run_times": {"this_property": ["HSE06 single point with band energies (36 atoms, 12 k-points, bands at 5 k-points): 18 s on 16 vCPUs (AMD EPYC).", "r²SCAN+rVV10 single point with independent-particle optics (36 atoms, 48 k-points, 24-point k-mesh for the optics, 153 bands, k·p interpolation between the k-points): 43 s on 16 vCPUs (AMD EPYC).", "r²SCAN+rVV10 single point with independent-particle optics (36 atoms, 48 k-points, 1 k-point for the optics, 58 empty bands): 18 s on 16 vCPUs (AMD EPYC).", "Together these used 21 vCPU-minutes."]}}